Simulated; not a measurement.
{"film": "amorphous Ga–Zn oxide (Ga:Zn = 5:1)", "defect": "two H in an oxygen vacancy", "method": "Plane-wave PAW DFT in VASP 6.6.1, with the potentials In_d, Ga_d_GW, Zn, O and H, at 450 eV, in a periodic amorphous cell of about 72 metal atoms, made self-consistent at the one k-point (¼, ¼, ¼). Each run begins with a rough one in PBEsol, which in a charged cell gives a BRMIX warning, as it starts from neutral atoms. Every run is a single point at a structure that r²SCAN relaxed in our DFT code, in a cell that a learned potential had quenched. A defect's structure is a minimum from a search about one site. It needn't be the lowest there, nor its charge the stable one. The cell has one defect for about 100 O, and a uniform background cancels any charge. Its O are matched to the perfect film's by the least movement, which also names any vacant site, and a distance from the defect is from the nearest of that site and its H. r²SCAN and LAK are meta-GGAs, and HSE06 is a screened hybrid. A shift is a core electron's binding energy, as XPS sees it, less its element's mean in the perfect cell. An initial-state shift has no hole, and is that of the depth of r²SCAN's 1s level, for the metals too. A shift with the hole comes from the cost in total energy of taking an electron from one atom's O 1s, In 3d, Ga 2p or Zn 2p shell and out of the cell, while the valence electrons relax, without spin, and the atoms and the other core electrons are held. That cost less the 1s level's depth is set against its mean over eight O, or two atoms of that metal, drawn at random from the perfect cell, and the difference is added to the initial-state shift. A defect's cell is aligned with the perfect one on the levels of the half of the atoms that lie furthest from the defect. The atoms described are any hydroxyl's O, the nearest metal to any H on metal and, where electrons are trapped, the nearby metal or pair of metals whose spheres gain most s electrons in r²SCAN. Beside an H, those must also match the metals that hold the electrons in our DFT code. If that leaves no O or no metal, the most changed one is added, which is that within 4 Å whose 1s level the defect moves most, up or down. In, Ga and Zn count as bonded to O within 2.65, 2.35 and 2.5 Å, and to H within 2.45, 2.2 and 2.25, and H to O within 1.3.", "film's_making": "The film is modelled by 8 cubic, periodic and stoichiometric cells of 174 atoms, with no surface and no hydrogen of their own. A learned potential cooled each from a melt, at 10 K/ps from 1,900 to 700 K, at no pressure. r²SCAN relaxed the cells to zero pressure, though a cube keeps a shear stress of about 1 GPa, and aged them: it put a vacancy (neutral, and +2) or a proton at each O, or a hydride beside each metal atom, relaxed, undid that and relaxed again, and kept any form that was over 0.04 eV lower with no O–O or metal–metal bond. A wider search can still find lower ones. A sputtered or ALD film isn't made so, and its structure may differ.", "known_errors": "An initial-state shift can have the wrong sign beside a defect: in our first 450 or so defects, r²SCAN's hole added 0.4 to 1.0 eV at a hydroxyl, and took 0.3 to 1.0 eV from a metal with trapped electrons, 0.2 ± 0.1 from a hydride's metal and 0.1 ± 0.2 from an O beside a vacancy. Beside a charged defect that was alone, with no free carriers, the shifts would be roughly 0.2 eV higher for each positive charge and lower for each negative one, which can be 100% of them, and that isn't added. The few drawn atoms leave the zero of the shifts with a hole unsure by about 0.04 eV, or 8% of a shift of 0.5 eV. In five defects' cells, a cutoff of 600 eV or four k-points moved r²SCAN's shifts by at most 0.01 eV, or 2% of their mean size. Between gases, such shifts were within about 5% of those of PySCF with all electrons, though each metal had only two or three gases. No larger cell was tried, and no second code has repeated a film.", "lab_check": "Against hydroxyls' measured O 1s shifts in eight crystalline hydroxides and oxyhydroxides, r²SCAN's were 14% (0.16 eV) off on average, mostly too small, which passes our bar of 25%. LAK's and HSE06's were 12% off. In amorphous InGaZnO₄, ZnGa₂O₄ and ZnAl₂O₄, seven separations of O 1s from a metal's line, less the same in that metal's own oxide, were 92% (0.23 eV) off in r²SCAN, which misses that bar, though the sources themselves scatter by 0.1 to 0.3 eV. The shifts of metal–metal bonds in GaSe and InSe had the right sign and were 33% too small, but are too few for a test. No shift at a vacancy or a hydride was checked.", "series": "XPS shifts: pairs of H in oxygen vacancies in amorphous Ga–Zn oxide (Ga:Zn = 5:1)", "cell": {"name": "cell 2, site 108", "atoms_with_no_defect": "Ga60 Zn12 O102", "side_Å": 12.89, "film's_density_g/cm³": 5.2}, "charge": "0", "hydrogen_is": "two H on metals", "metals_about_the_vacant_site_in_the_perfect_film": "Ga3", "atoms_within_4_Å_of_the_defect_or_described_below,_by_their_numbers_in_this_cell,_xyz_in_Å": "the vacant site: 0.39 0.59 -0.40; H 173: 0.00 0.00 0.00; H 174: 0.22 1.96 -1.21; Ga 8: 1.82 1.88 -1.15; Ga 47: -1.17 1.07 -0.58; Ga 20: 0.87 0.17 1.49; O 157: 2.35 0.94 0.36; O 74: -2.07 2.65 -1.07; O 117: -0.76 -0.69 2.28; O 153: 2.26 1.36 -2.80; O 88: -2.10 1.27 1.00; Ga 4: -1.44 4.07 -2.05; O 85: 2.48 3.44 -0.42; O 127: -0.46 3.53 -3.47; O 125: -2.31 0.06 -1.66; O 107: 0.48 -2.80 0.56; O 123: 1.73 -1.29 2.22; O 119: 1.14 1.79 2.38; O 82: -0.40 5.03 -0.88; O 104: 1.62 -1.49 -2.46; O 137: -0.29 0.32 -3.89; Ga 15: -0.45 -2.48 2.11; Ga 35: -2.46 0.07 2.33; Zn 71: 1.46 5.07 -0.64; Ga 27: 1.49 -0.15 -3.60; Ga 51: 2.53 2.74 1.42; Zn 61: -0.42 2.02 -4.81; Ga 41: -1.65 -0.70 -3.23; Ga 38: 2.39 -2.67 1.00; O 133: 3.55 -1.66 -0.06; Ga 23: -3.24 2.74 0.48", "atoms": [{"line": "O 1s of atom 137", "is": "the most changed O within 4 Å", "neighbours_(and_how_many_O_each_metal_has)": "Ga at 1.82 Å (4 O), Ga at 1.87 Å (4 O), Zn at 1.93 Å (4 O)", "from_the_defect_Å": 3.18, "in_the_perfect_film": "Ga at 1.81 Å (4 O), Ga at 1.85 Å (4 O), Zn at 1.99 Å (4 O)", "moved_from_there_Å": 0.33, "initial-state_shift_in_r²SCAN_eV": 0.57, "of_which_the_change_from_the_perfect_film_eV": 0.39, "shift_with_the_hole_eV": {"r²SCAN": 0.57, "LAK": 0.58, "HSE06": 0.58}}, {"line": "Ga 2p of atom 47", "is": "the nearest metal to an H on metal", "neighbours": "O at 1.85, 1.86 and 1.88 Å; H at 1.69 and 1.76 Å; nearest metal Ga at 2.86 Å", "from_the_defect_Å": 1.64, "in_the_perfect_film": "O at 1.79, 1.82, 1.83 and 1.83 Å; nearest metal Ga at 2.77 Å", "moved_from_there_Å": 0.2, "initial-state_shift_in_r²SCAN_eV": 0.47, "of_which_the_change_from_the_perfect_film_eV": 0.48, "shift_with_the_hole_eV": {"r²SCAN": 0.14, "LAK": 0.13, "HSE06": 0.2}}, {"line": "Ga 2p of atom 8", "is": "the nearest metal to an H on metal", "neighbours": "O at 1.78, 1.84 and 1.85 Å; H at 1.61 Å; nearest metal Ga at 2.80 Å", "from_the_defect_Å": 1.61, "in_the_perfect_film": "O at 1.77, 1.84, 1.86 and 1.88 Å; nearest metal Ga at 2.70 Å", "moved_from_there_Å": 0.38, "initial-state_shift_in_r²SCAN_eV": 0.35, "of_which_the_change_from_the_perfect_film_eV": 0.17, "shift_with_the_hole_eV": {"r²SCAN": 0.14, "LAK": 0.11, "HSE06": 0.15}}], "other_atoms_within_4_Å": {"columns": "the atom (and its neighbours), its distance from the defect in Å, its initial-state shift in r²SCAN, and the change in that from the perfect film, in eV", "rows": ["Ga 20 (4 O and 1 H, was 5 O) 1.73 0.46 -0.06", "O 157 (Ga3Zn) 2.14 0.23 0.34", "O 74 (Ga3) 2.40 -0.43 -0.12", "O 117 (Ga3) 2.50 0.11 -0.31", "O 153 (Ga2Zn) 2.65 0.35 0.00", "O 88 (Ga3) 2.66 -0.09 -0.11", "Ga 4 (4 O) 2.81 -0.92 0.03", "O 85 (Ga2Zn) 2.82 0.32 0.21", "O 127 (Ga2Zn) 2.84 -0.72 -0.03", "O 125 (Ga3) 2.85 0.65 0.06", "O 107 (Ga3) 2.90 -0.15 -0.36", "O 123 (Ga3) 3.10 -0.13 -0.34", "O 119 (Ga3) 3.12 0.24 -0.25", "O 82 (GaZn2) 3.15 -0.68 0.21", "O 104 (Ga2) 3.18 -0.85 0.06", "Ga 15 (4 O) 3.29 0.06 -0.24", "Ga 35 (4 O) 3.39 -0.18 -0.33", "Zn 71 (3 O, was 4 O) 3.40 0.34 0.49", "Ga 27 (4 O) 3.43 -0.35 0.08", "Ga 51 (5 O, was 4 O) 3.53 0.42 0.08", "Zn 61 (4 O) 3.66 0.16 0.22", "Ga 41 (4 O) 3.69 0.38 0.11", "Ga 38 (5 O) 3.72 -0.33 -0.39", "O 133 (Ga2Zn) 3.89 -0.25 -0.14", "Ga 23 (5 O) 3.93 0.03 -0.15"]}, "initial-state_shifts_in_r²SCAN_of_the_cell's_101_O": {"mean_change_from_the_perfect_film_of_the_15_within_4_Å_eV": -0.03, "greatest_eV": {"here": 0.77, "at_the_same_sites_in_the_perfect_film": 0.69}, "number_over_+0.8_eV": {"here": 0, "at_the_same_sites_in_the_perfect_film": 0}}, "mean_seconds_for_one_hole_on_16_vCPUs,_with_the_last_two_starting_from_r²SCAN's_orbitals": {"the start in PBEsol": 242, "r²SCAN": 338, "LAK": 339, "HSE06": 3007}, "run_times": ["r²SCAN ground state, with core levels and field gradients, in VASP, 2 runs (174 to 175 atoms): 493 to 689 s each on 16 vCPUs (Intel Xeon).", "single points with a core hole in r²SCAN, then LAK, then HSE06, in VASP, 3 runs (175 atoms): 2,740 to 4,616 s each on 16 vCPUs (AMD EPYC).", "LAK ground state, with core levels and field gradients, in VASP (175 atoms): 867 s on 16 vCPUs (AMD EPYC).", "HSE06 ground state, with core levels and field gradients, in VASP (175 atoms): 3,948 s on 16 vCPUs (AMD EPYC)."]}